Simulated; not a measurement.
{"formula": "Sr2CuZn2", "space_group": "C2/m", "property": "Bader charges", "method": {"name": "r²SCAN, with Bader's analysis of the density", "program": "our DFT code", "known_error": "In our tests on over 100 crystals, our DFT code's and VASP's mean charges of an element differed by 0.01 e in the median, and by about 0.3 e at most, in perchlorates, where our DFT code's match a calculation with all the electrons."}, "notes": ["Sites are numbered by element in the order of the structure's list, and are given only where an element's atoms differ by 0.05 e or more.", "A Bader charge is not an oxidation state: in a salt it's usually smaller, and in an alloy it also counts how the atoms share the space.", "Our own script averages the atoms' charges, and gives any maximum of the density on a bond between two like atoms of a non-metal or metalloid to those atoms.", "Electrons between the atoms, as in an electride, count as an atom's unless the density has a maximum there."], "values": {"mean_charges_e": {"Sr": 1.29, "Cu": -0.86, "Zn": -0.86}, "charges_of_unlike_sites_e": {"Sr1": 1.24, "Sr2": 1.34, "Zn1": -0.63, "Zn2": -1.09}, "mean_basin_volumes_Å3": {"Sr": 22.3, "Cu": 26.1, "Zn": 31.1}}, "structure": {"cell": {"a": 11.637, "b": 4.374, "c": 11.572, "beta": 115.38}, "sites": [["Sr", "4i", 0.0966, 0, 0.3913], ["Sr", "4i", 0.297, 0, 0.8578], ["Cu", "4i", 0.4288, 0, 0.1796], ["Zn", "4i", 0.0396, 0, 0.9114], ["Zn", "4i", 0.3887, 0, 0.3784]], "relaxed_in": "r²SCAN", "starting_structure": "a calculated one from the Alexandria database"}, "ground_state": {"method": "r²SCAN", "program": "our DFT code", "energy_above_hull_meV_per_atom": 27, "magnetic_order": "none"}, "run_times": {"this_property": ["Our DFT code, r²SCAN single point with Bader charges (10 atoms, 400 k-points): 22 s on 16 vCPUs (AMD EPYC)."]}}